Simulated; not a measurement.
{"formula": "Li2PuSbS4", "space_group": "P2/m", "property": "Mössbauer parameters", "of": {"nucleus": "121Sb"}, "method": {"name": "r²SCAN", "program": "dft", "known_error": "In our tests its isomer shifts missed 16 measured ones by 0.5 mm/s on average, and its quadrupole couplings missed 83 measured ones of various elements, three of them Sb's, by 10% in the median."}, "notes": ["The parameters are for atoms at rest. Velocities are for the γ ray of 37.13 keV. The coupling is eQVzz, for the ground level's tabulated quadrupole moment Q of −543 mb (Stone, IAEA, INDC(NDS)-0833, 2021).", "The hyperfine field rests on the calculated magnetic order, leaves out its orbital and dipolar parts, and isn't given as a value. At Sb in Pd₂MnSb it was 15% too large (Phys. Rev. C 13, OSTI 7362589).", "The isomer shift is against InSb, from the density at the nucleus by a straight line that is fitted to the measured shifts of 16 sites. In our tests that line put InSb itself at +0.47 mm/s, and not at zero. How well it ranks similar crystals hasn't been tested.", "Spin–orbit coupling is left out, which can move the gradients at and beside Pu and Sb. In our tests it moved some heavy elements' by next to nothing, and Bi's in Bi₂Se₃ by over half.", "The gradients are those of the magnetic state, whose order, uneven filling of the orbitals or slight distortion can give a site a gradient or an asymmetry that the structure's symmetry forbids.", "A range runs over a site's atoms, which the magnetic state makes differ.", "The remaining notes are on the crystal's structure and ground state.", "A partly filled 5f shell has several states in r²SCAN, and a calculation can end in one that is up to 0.1 eV per atom above the lowest, with another gap and another ranking of the magnetic orders.", "r²SCAN puts the filled 5f levels of plutonium too high and the empty ones too low, so the real gap may be much wider than r²SCAN's.", "r²SCAN can choose the wrong magnetic order, or give one to a crystal that really has none."], "caution": "The crystal's structure or ground state is in some doubt; see the notes after the results.", "values": {"sites": {"Sb": {"isomer_shift_mm_per_s": -9.01, "quadrupole_coupling_mm_per_s": -0.92, "Vzz_1e21_V_per_m2": 2.09, "asymmetry": {"from": 0.54, "to": 0.56}, "contact_hyperfine_field_T": null}}}, "structure": {"cell": {"a": 6.599, "b": 3.963, "c": 6.878, "beta": 110.62}, "sites": [["Li", "1a", 0, 0, 0], ["Li", "1f", 0, 0.5, 0.5], ["Pu", "1e", 0.5, 0.5, 0], ["Sb", "1g", 0.5, 0, 0.5], ["S", "2m", 0.2462, 0, 0.7438], ["S", "2n", 0.2464, 0.5, 0.25]], "relaxed_in": "r²SCAN", "starting_structure": "a calculated one from the Alexandria database"}, "ground_state": {"method": "r²SCAN", "program": "dft", "energy_above_hull_meV_per_atom": 40, "magnetic_order": "antiferromagnetic"}, "notes_on_the_results": {"notes": ["At Sb the calculation gives a contact hyperfine field of size 0.0 T.", "By Löwdin's projections, Sb's valence shell holds 1.94 s and 2.19 p electrons, of which the p orbital along the axis of Vzz holds 0.71 electrons, and the two across it 0.74 each on average. These counts move charge from anions to cations, so they compare only between sites with like neighbours, and to about 0.03 electron. In our tests an imbalance of under 0.2 electron followed the gradient poorly. In a few test crystals an s electron was worth about −19 mm/s of shift, and a p electron +1.", "The remaining notes are on the crystal's structure and ground state.", "The ground state's moments on plutonium are the spins alone, without the orbital moments that spin–orbit coupling brings. The real moments on plutonium, and their order, may be quite different, or they may vanish."]}, "run_times": {"this_property": ["r²SCAN single point with electric field gradients (32 atoms, 96 k-points, spin-polarised): 4.7 min on 16 vCPUs (Intel Xeon).", "r²SCAN single point (32 atoms, 96 k-points, spin-polarised): 5.4 min on 16 vCPUs (Intel Xeon).", "Together these used 2.7 vCPU-hours."]}}